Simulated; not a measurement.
{"formula": "Ni3Rh2Ir2", "space_group": "C2/m", "property": "magnetic ordering temperature, exchange couplings and magnons", "method": {"name": "r²SCAN linear response, with a classical Monte Carlo", "program": "The DFT code and UppASD 6.0.2"}, "notes": ["The spins are turned slightly, with all the electrons free to relax, and the energy is mapped on E = −Σ J e·e over pairs of unit vectors, so a positive J favours parallel spins.", "The model leaves out anisotropy, which can hold a collinear order against a small gain.", "The Curie–Weiss temperature is much rougher than an ordering temperature, and can have the wrong sign where couplings compete.", "A coupling's neighbours are the number of such pairs that an atom of its first site has, on average.", "An element's sites are numbered as they come in the structure.", "The values leave out spin–orbit coupling.", "The remaining notes are on the crystal's structure and ground state.", "r²SCAN can give a metal moments that are too large, or that the real one lacks, and can choose the wrong order."], "caution": "Some of these results are doubtful; see the notes after them.", "structure": {"cell": {"a": 8.321, "b": 3.66, "c": 5.845, "beta": 97.16}, "sites": [["Ni", "2a", 0, 0, 0], ["Ni", "4i", 0.1444, 0, 0.431], ["Rh", "4i", 0.4305, 0, 0.2855], ["Ir", "4i", 0.2845, 0, 0.8495]], "relaxed_in": "r²SCAN", "starting_structure": "a calculated one from the Alexandria database"}, "values": {"curie_temperature_K": null, "mean_field_temperature_K": null, "curie_weiss_temperature_K": 199, "model_keeps_the_order": false, "magnon_bandwidth_meV": null, "mean_spins_with_what_they_induce_μB": {"Ni1": 0.92, "Ni2": 0.62, "Rh": 0.33}, "chief_couplings": [{"pair": "Ni1–Rh", "distance_Å": 2.59, "neighbours": 4, "J_meV": 9.6}, {"pair": "Ni2–Ni2", "distance_Å": 2.6, "neighbours": 2, "J_meV": 2.8}, {"pair": "Ni2–Ni2", "distance_Å": 2.63, "neighbours": 1, "J_meV": 3.0}, {"pair": "Ni2–Rh", "distance_Å": 2.6, "neighbours": 2, "J_meV": 5.8}, {"pair": "Ni2–Rh", "distance_Å": 2.62, "neighbours": 1, "J_meV": 3.8}, {"pair": "Ni2–Rh", "distance_Å": 2.62, "neighbours": 2, "J_meV": 2.6}, {"pair": "Rh–Rh", "distance_Å": 2.63, "neighbours": 1, "J_meV": 2.4}, {"pair": "Ni1–Ni2", "distance_Å": 2.65, "neighbours": 2, "J_meV": 3.0}, {"pair": "Ni1–Ni2", "distance_Å": 4.51, "neighbours": 8, "J_meV": 1.7}, {"pair": "Ni1–Ni2", "distance_Å": 4.55, "neighbours": 4, "J_meV": 2.5}, {"pair": "Ni1–Ni1", "distance_Å": 4.55, "neighbours": 4, "J_meV": 5.4}]}, "ground_state": {"method": "r²SCAN", "program": "dft", "energy_above_hull_meV_per_atom": 36, "magnetic_order": "ferromagnetic"}, "notes_on_the_results": {"notes": ["In this calculation it is a metal. The moment on Ir (0.22 μB) counts as induced, and not as a spin. Induced moments are by Hirshfeld's partitioning.", "All of one atom's couplings add up to: Ni1 +84.9, Ni2 +40.2, Rh +41.2 meV. The model fades them out between 12 and 24 Å, and each sum is of the faded ones, though the chief couplings are given whole.", "Cooled in UppASD, the model ends in a spiral with a period of about 21 Å, 1.8 meV per spin below this order. That gain is 6.6% of the cooled state's energy. In that state the Ni1–Ni1 pairs at 4.55 Å that are parallel in this order have a mean cosine of +0.31, and the Ni1–Ni2 pairs at 7.87 Å that are parallel in this order have a mean cosine of −0.22.", "In a classical Monte Carlo (UppASD) the cooled state orders at 164 K, against 224 K in mean field. Since that state isn't the collinear order that was calculated, neither of its temperatures is given as a value. Couplings from small turns may not hold so far from the calculated order, so they suggest only that turning some spins would lower it. Moments this small change their size as they turn, which the model leaves out, so the temperatures may be wrong by a factor of two or more.", "The response is on a k-mesh of 980 points, with a smearing of 0.1 eV.", "A metal's distant couplings converge slowly. In our test on 142 metals of up to 16 atoms, by the force theorem, a k-mesh 1.5 times as fine, with the couplings faded out by 36 Å, changed the mean-field temperature by a median 1%. It changed those stiffnesses and magnon speeds that we would give as values by a median 3%, and one in ten by over 14%, and it reversed the order's stability against small turns in 9 of the metals."]}, "run_times": {"this_property": ["r²SCAN single point (7 atoms, 192 k-points, spin-polarised, light settings): 13 s on 4 vCPUs (AMD EPYC).", "r²SCAN single point with exchange couplings (7 atoms, 980 k-points, spin-polarised): 9.7 min on 16 vCPUs (Intel Xeon).", "UppASD, classical Heisenberg Monte Carlo temperature scan with the model's ground state (5 spins and 8,220 couplings per cell, supercells of some thousands of spins): 16 min on 4 vCPUs (AMD EPYC).", "Together these used 3.6 vCPU-hours."]}}